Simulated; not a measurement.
{"formula": "TlSnS3", "space_group": "P-1", "property": "Mössbauer parameters", "of": {"nucleus": "119Sn"}, "method": {"name": "r²SCAN+rVV10", "program": "dft", "known_error": "In our tests its isomer shifts missed 27 measured ones by 0.12 mm/s on average, and its splittings were typically a quarter off, and too large for tin(II)."}, "notes": ["The parameters are for atoms at rest. Velocities are for the γ ray of 23.87 keV. The splitting has the sign of eQVzz, for the excited level's tabulated quadrupole moment Q of −132 mb (Stone, IAEA, INDC(NDS)-0833, 2021).", "The isomer shift is against CaSnO₃ or SnO₂, from the density at the nucleus by a straight line that is fitted to the measured shifts of 27 sites. How well it ranks similar crystals hasn't been tested.", "Spin–orbit coupling is left out, which can move the gradients at and beside Tl and Sn. In our tests it moved some heavy elements' by next to nothing, and Bi's in Bi₂Se₃ by over half.", "The remaining notes are on the crystal's structure and ground state.", "The gap in r²SCAN+rVV10 is typically 20 to 30% too narrow, by our tests."], "values": {"sites": {"Sn": {"isomer_shift_mm_per_s": 1.27, "quadrupole_splitting_mm_per_s": 0.31, "Vzz_1e21_V_per_m2": -3.48, "asymmetry": 0.6, "Vzz_axis": "at 60° to its shortest bond (to S)"}}}, "structure": {"cell": {"a": 6.608, "b": 6.258, "c": 7.993, "alpha": 115.37, "beta": 95.74, "gamma": 113.25}, "sites": [["Tl", "2i", 0.101, 0.1679, 0.3563], ["Sn", "2i", 0.3065, 0.613, 0.0809], ["S", "2i", 0.0304, 0.4775, 0.7807], ["S", "2i", 0.3513, 0.231, 0.0454], ["S", "2i", 0.4304, -0.0421, 0.6006]], "relaxed_in": "r²SCAN+rVV10", "starting_structure": "a calculated one, made by putting other elements into a structure from the Materials Project or the Crystallography Open Database and relaxing it with the learned potential PET-OMat"}, "ground_state": {"method": "r²SCAN+rVV10", "program": "dft", "energy_above_hull_meV_per_atom": 30, "magnetic_order": "none"}, "notes_on_the_results": {"notes": ["By Löwdin's projections, Sn's valence shell holds 1.17 s and 1.97 p electrons, of which the p orbital along the axis of Vzz holds 0.66 electrons, and the two across it 0.65 each on average. These counts move charge from anions to cations, so they compare only between sites with like neighbours, and to about 0.03 electron. In our tests an imbalance of under 0.2 electron followed the gradient poorly. In a few test crystals an s electron was worth about +3.6 mm/s of shift, and a p electron −0.4."]}, "run_times": {"this_property": ["r²SCAN+rVV10 single point with electric field gradients (10 atoms, 180 k-points): 15 s on 16 vCPUs (Intel Xeon).", "r²SCAN+rVV10 single point (10 atoms, 180 k-points): 19 s on 16 vCPUs (Intel Xeon).", "Together these used 9.1 vCPU-minutes."]}}